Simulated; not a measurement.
{"formula": "Pt2AuAl2", "space_group": "P4/mbm", "property": "relaxed structure and formation energy", "method": {"name": "r²SCAN", "program": "our DFT code", "known_error": "On alloys and other crystals with few anions or none in our tests, it missed measured formation enthalpies by 0.05 eV per atom and volumes by 1.5% on average. Its competing phases and elements may have used any of our builds. Put on one zero, their energies agreed within 0.13 meV per atom in nine of ten, but about one magnetic run in fifty ended in another state."}, "notes": ["A learned potential took the relaxation's first steps, and DFT finished it. No distortion of lower symmetry was looked for, except any that an order of spins or orbitals brings, so the crystal may be unstable against one.", "The values with spin–orbit coupling rest on a further run, with no atom moved. All the others leave it out. In our tests on six compounds, our DFT code and VASP differed by 0.01 eV per atom on average in the coupling's effect on the formation energy.", "The hull is built from a list of measured and predicted phases of these elements, in the same method. Most of those were relaxed by a learned potential and then loosely by DFT, which in a few left the potential's cell as it was.", "In our tests the cohesive energies of 22 transition metals missed by 0.4 eV per atom on average, and a compound carries its elements' errors in proportion.", "The states at the Fermi level are averaged over about 0.1 eV.", "The formation energy is relative to fcc Pt, fcc Au and fcc Al.", "Our list of phases has no other structure of this formula, so none was compared."], "caution": "Some of these results are doubtful; see the notes after them.", "values": {"formation_energy_eV_per_atom": -0.84, "energy_above_hull_meV_per_atom": 48, "cohesive_energy_eV_per_atom": 5.23, "band_gap_eV": 0.0, "states_at_fermi_level_per_eV_per_atom": 0.19, "unenhanced_sommerfeld_coefficient_mJ_per_K2_per_mol_of_atoms": 0.45, "density_g_per_cm3": 13.83, "volume_Å3_per_atom": 15.4, "magnetic_order": "none", "formation_energy_with_spin_orbit_eV_per_atom": -0.819, "band_gap_with_spin_orbit_eV": 0.0, "states_at_fermi_level_with_spin_orbit_per_eV_per_atom": 0.19, "dimensions_of_bonding": 3, "is_polar": false, "nearest_neighbours_Å": {"Pt–Al": 2.55, "Au–Au": 2.82}, "neighbours": {"Pt": "6 Al (2 at 2.55 and 4 at 2.61 Å), 3 Pt (2 at 2.82 and 1 at 2.97 Å) and 2 Au at 2.85 Å", "Au": "2 Au at 2.82 Å, 4 Pt at 2.85 Å and 8 Al at 3.13 Å", "Al": "6 Pt (2 at 2.55 and 4 at 2.61 Å), 2 Al at 2.82 Å and 4 Au at 3.13 Å"}, "lowest_mixture_of_other_formulas": [{"formula": "PtAl", "space_group": "P2_13", "share_of_atoms": 0.8, "formation_energy_eV_per_atom": -1.11, "structure_is_from": "the Materials Project"}, {"formula": "Au", "share_of_atoms": 0.2}], "energy_above_that_mixture_meV_per_atom": 48}, "structure": {"cell": {"a": 7.391, "c": 2.818}, "sites": [["Pt", "4g", 0.142, 0.642, 0], ["Au", "2a", 0, 0, 0], ["Al", "4h", 0.3451, 0.8451, 0.5]], "relaxed_in": "r²SCAN", "before_relaxation": {"source": "a calculated one from the Alexandria database", "space_group": "P4/mbm", "cell": {"a": 7.441, "c": 2.844}, "sites": [["Pt", "4g", 0.1413, 0.6413, 0], ["Au", "2a", 0, 0, 0], ["Al", "4h", 0.3441, 0.8441, 0.5]]}}, "notes_on_the_results": {"notes": ["In a separate calculation of its elastic constants at 0 K, a strain lowered the structure's energy, so it came out mechanically unstable. These values are for it undistorted.", "No lower state came from starting with parallel spins."]}, "run_times": {"relaxation_and_ground_state": ["The learned potential PET-MAD, first guess at the structure, which DFT may not use (10 atoms): 12 s on 4 vCPUs (AMD EPYC).", "Our DFT code, r²SCAN single point, 5 runs (10 atoms): from 9 s (224 k-points, light settings) to 15 s (550 k-points) on 4 vCPUs (AMD EPYC), summing to 61 s.", "Our DFT code, r²SCAN relaxation (10 atoms, 252 k-points, 7 steps): 23 s on 4 vCPUs (AMD EPYC).", "Our DFT code, r²SCAN relaxation (10 atoms, 550 k-points, 4 steps): 9 s on 16 vCPUs (AMD EPYC).", "Our DFT code, r²SCAN single point with band energies (10 atoms, 288 k-points, bands at 168 k-points): 9 s on 16 vCPUs (AMD EPYC).", "Our DFT code, r²SCAN single point with density of states (10 atoms, 162 k-points, 1,296-point k-mesh for the density of states): 20 s on 4 vCPUs (AMD EPYC).", "Our DFT code, r²SCAN+SOC single point with density of states (10 atoms, 162 k-points, 1,296-point k-mesh for the density of states): 24 s on 16 vCPUs (AMD EPYC).", "Together these used 19 vCPU-minutes."]}}